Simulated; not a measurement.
{"formula": "KInGa2Cl8", "space_group": "P-3m1", "property": "relaxed structure and formation energy", "method": {"name": "r²SCAN+rVV10", "program": "dft"}, "notes": ["A learned potential took the relaxation's first steps, and DFT finished it. No distortion of lower symmetry was looked for, except any that an order of spins or orbitals brings, so the crystal may be unstable against one.", "The hull is built from a list of measured and predicted phases of these elements, in the same method. Most of those were relaxed by a learned potential and then loosely by DFT, which in a few left the potential's cell as it was.", "A label such as Cl1 counts that element's sites, in the structure's order.", "The formation energy is relative to bcc K, fcc In, α-Ga and Cl₂ molecules.", "Our list of phases has no other structure of this formula, so none was compared.", "The gap of a halide in r²SCAN+rVV10 is typically 25 to 35% too narrow, by our tests."], "structure": {"cell": {"a": 7.087, "c": 9.698}, "sites": [["K", "1a", 0, 0, 0], ["In", "1b", 0, 0, 0.5], ["Ga", "2d", "1/3", "2/3", 0.3234], ["Cl", "2d", "1/3", "2/3", 0.5455], ["Cl", "6i", 0.167, 0.833, 0.2417]], "relaxed_in": "r²SCAN+rVV10", "before_relaxation": {"source": "a calculated one from the Alexandria database", "space_group": "P-3m1", "cell": {"a": 7.341, "c": 9.869}, "sites": [["K", "1a", 0, 0, 0], ["In", "1b", 0, 0, 0.5], ["Ga", "2d", "1/3", "2/3", 0.3174], ["Cl", "2d", "1/3", "2/3", 0.5372], ["Cl", "6i", 0.17, 0.83, 0.239]]}}, "values": {"formation_energy_eV_per_atom": -1.494, "energy_above_hull_meV_per_atom": 58, "cohesive_energy_eV_per_atom": 3.17, "band_gap_eV": 3.92, "gap_is_direct": false, "least_direct_gap_eV": 4.27, "density_g_per_cm3": 2.27, "volume_Å3_per_atom": 35.16, "magnetic_order": "none", "dimensions_of_bonding": 3, "is_polar": false, "nearest_neighbours_Å": {"Ga–Cl": 2.15, "K–Cl": 3.11, "In–Cl": 3.24}, "neighbours": {"K": "6 Cl at 3.11 Å", "In": "6 Cl at 3.24 Å", "Ga": "4 Cl (1 at 2.15 and 3 at 2.19 Å) [GaCl₄ tetrahedron]", "Cl1": "1 Ga at 2.15 Å", "Cl2": "1 Ga at 2.19 Å, 1 K at 3.11 Å and 1 In at 3.24 Å"}, "lowest_mixture_of_other_formulas": [{"formula": "InGaCl4", "space_group": "P2/c", "share_of_atoms": 0.5, "formation_energy_eV_per_atom": -1.314, "structure_is_by_analogy": true}, {"formula": "KGaCl4", "space_group": "P2_1/c", "share_of_atoms": 0.5, "formation_energy_eV_per_atom": -1.789, "structure_is_from": "the Materials Project"}], "energy_above_that_mixture_meV_per_atom": 58}, "notes_on_the_results": {"notes": ["Through its 6 Cl, In shares corners with 6 Ga. Through its 4 Cl, Ga shares corners with 3 In. That count leaves out K.", "No moments survive from a start with parallel spins.", "The band gap is indirect, from H to A. The least direct gap lies at A."], "on_the_method": {"known_error": "On compounds with a large volume per atom in our tests, it missed measured formation enthalpies by 0.06 eV per atom and volumes by 1.7% on average. Its competing phases and elements may have used any of our builds. Put on one zero, their energies agreed within 0.13 meV per atom in nine of ten, but about one magnetic run in fifty ended in another state."}}, "run_times": {"relaxation_and_ground_state": ["The learned potential PET-MAD, first guess at the structure, which DFT may not use (12 atoms): 11 s on 4 vCPUs (AMD EPYC).", "r²SCAN+rVV10 single point (12 atoms, 36 k-points, spin-polarised): 25 s on 4 vCPUs (Intel Xeon).", "r²SCAN+rVV10 relaxation, 2 runs (12 atoms): 8 s (36 k-points, 7 steps) and 12 s (108 k-points, 2 steps) on 16 vCPUs (Intel Xeon).", "r²SCAN+rVV10 single point with band energies (12 atoms, 36 k-points, bands at 25 k-points): 10 s on 16 vCPUs (Intel Xeon).", "r²SCAN+rVV10 single point with band energies (12 atoms, 36 k-points, bands at 12 k-points): 8 s on 4 vCPUs (Intel Xeon).", "Together these used 11 vCPU-minutes."]}}